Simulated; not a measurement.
{"formula": "C6H13FO5", "space_group": "P2_1", "property": "band gap", "method": {"name": "HSE06, without phonons or spin–orbit coupling, but for the values that name the coupling", "program": "dft", "known_error": "In our tests on crystals of molecules or rare-gas atoms, HSE06's gap was 2 to 4.6 eV narrower than our G₀W₀'s and 3.8 narrower than one measured band gap, though 0.3 above one edge of absorption."}, "notes": ["Coordinates of k are in the reciprocal axes of the conventional cell."], "values": {"band_gap_eV": 7.21, "gap_type": "indirect, but nearly direct", "valence_top_at": "Γ", "conduction_bottom_at": "zone-boundary point k = (0, 0, 0.5)", "least_direct_gap_eV": 7.22, "least_direct_gap_at": "Γ", "band_gap_with_spin_orbit_eV": 7.21}, "structure": {"cell": {"a": 4.695, "b": 8.439, "c": 9.722, "beta": 103.85}, "sites": [["C", "2a", 0.0328, 0, 0.4296], ["C", "2a", 0.1589, 0.0239, 0.3026], ["C", "2a", 0.1592, 0.9606, 0.6954], ["C", "2a", 0.2783, 0.9697, 0.5625], ["C", "2a", 0.2859, 0.9061, 0.9592], ["C", "2a", 0.4026, 0.9279, 0.8277], ["H", "2a", 0.0002, 0.863, 0.6824], ["H", "2a", 0.087, 0.6069, 0.5541], ["H", "2a", 0.1382, 0.5878, 0.2405], ["H", "2a", 0.0929, 0.2806, 0.6317], ["H", "2a", 0.1045, 0.8217, 0.9384], ["H", "2a", 0.2046, 0.0191, 0.9901], ["H", "2a", 0.2508, 0.9155, 0.2697], ["H", "2a", 0.3237, 0.1178, 0.3208], ["H", "2a", 0.3455, 0.4209, 0.8919], ["H", "2a", 0.4336, 0.0694, 0.575], ["H", "2a", 0.4283, 0.3434, 0.5028], ["H", "2a", 0.4698, 0.6515, 0.1284], ["H", "2a", 0.4844, 0.3192, 0.1897], ["O", "2a", 0.0176, 0.1069, 0.7085], ["O", "2a", 0.1771, 0.375, 0.5968], ["O", "2a", 0.3815, 0.5505, 0.1479], ["O", "2a", 0.4228, 0.8247, 0.5515], ["O", "2a", 0.495, 0.3419, 0.9268], ["F", "2a", 0.0704, 0.5725, 0.8137]], "relaxed_in": "r²SCAN+rVV10", "starting_structure": "a measured one from the Crystallography Open Database"}, "ground_state": {"method": "r²SCAN+rVV10", "program": "dft", "energy_above_hull_meV_per_atom": 197, "band_gap_eV": 5.92, "magnetic_order": "none"}, "notes_on_the_results": {"notes": ["Spin–orbit coupling doesn't change the gap in r²SCAN on this structure, and so is taken not to change HSE06's.", "The remaining notes are on the crystal's structure and ground state.", "Its volume ends 5% smaller than in the measured structure from which it began. The calculation leaves out thermal and zero-point expansion."]}, "run_times": {"this_property": ["HSE06 single point with band energies (50 atoms, 16 k-points, bands at 5 k-points): 18 s on 16 vCPUs (AMD EPYC).", "r²SCAN single point, 2 runs (50 atoms): 9 s (36 k-points) and 23 s (112 k-points) on 16 vCPUs.", "r²SCAN single point with band energies, 3 runs (50 atoms, 36 k-points): from 9 s (bands at 10 k-points) to 30 s (bands at 67 k-points) on 16 vCPUs (Intel Xeon), summing to 52 s.", "r²SCAN+SOC single point with band energies (50 atoms, 36 k-points, with a search for the band edges over many further k-points): 1.7 min on 16 vCPUs (AMD EPYC).", "Together these used 54 vCPU-minutes.", "Of these, the runs added for a study of the band edges with spin–orbit coupling (methods run: r²SCAN, r²SCAN+SOC) used 50 vCPU-minutes.", "A calculation may also rest on runs that weren't added for it."]}}